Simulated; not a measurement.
{"formula": "ZrMo2O8", "space_group": "C2/m", "property": "point defect", "of": {"defect": "N on O's site", "site": ["O", "4i", 0.3882, 0, 0.6325]}, "method": {"name": "r²SCAN+rVV10 supercell at one k-point, searched from several starting structures in PBEsol, corrected for its size, and set against HSE06's band edges, with the energies of the states that are stable or nearly so from a larger supercell of 132 atoms", "program": "VASP 6.6.1, with our DFT code for the band edges and the permittivity, and pydefect 0.10.1 for the correction", "known_error": "Twenty-four acceptors' levels were 0.26 eV from measured ones on average, and mostly too deep; formation energies were 0.5 eV off for Schottky and Frenkel pairs, nearly all in halides, and a like calculation of neutral oxygen vacancies was 0.8 eV off; those tests had no larger supercell, with which 21 acceptors' error fell from 0.22 to 0.16 eV."}, "notes": ["The remaining notes are on the crystal's structure and ground state.", "In a wide-gap oxide of Ti, V, Nb, Ta, Mo or W, the gap in r²SCAN+rVV10 is typically 0 to 15% below the measured edge of absorption, by our tests."], "caution": "Some of these results are doubtful; see the notes after them.", "structure": {"cell": {"a": 9.713, "b": 6.024, "c": 5.383, "beta": 94.35}, "sites": [["Zr", "2a", 0, 0, 0], ["Mo", "4i", 0.3452, 0, 0.3172], ["O", "4i", 0.1612, 0, 0.284], ["O", "4i", 0.3882, 0, 0.6325], ["O", "8j", 0.107, 0.2446, 0.8243]], "relaxed_in": "r²SCAN+rVV10", "starting_structure": "a calculated one from the Materials Project"}, "values": {"host_band_gap_eV": 4.29, "stable_charges": [3, -1], "further_charges_may_be_stable": true, "transition_levels": [{"charges": "+3/-1", "above_valence_band_eV": 2.17, "below_conduction_band_eV": 2.12}], "formation_energy_with_fermi_level_at_valence_band_top_eV": {"+3": -2.49, "+1": 2.17, "0": 4.25, "-1": 6.2}, "formation_energy_with_fermi_level_in_mid_gap_eV": null, "growth_for_these_energies": {"favours_the_defect": "most", "chemical_potentials_from_elements_at_0_K_eV": {"N": -1.03, "O": -1.66}, "in_equilibrium_with": ["the phases into which the crystal would decompose, in its place", "N₂ gas at 1000 K and 1 bar", "solid ZrO₂ from the Materials Project", "solid Mo₈O₂₃ from the Materials Project"]}, "capture_of_a_carrier": {"charge_before": 0, "captures": "electron", "zero_phonon_line_eV": 2.34, "relaxation_energy_eV": 1.13, "mean_phonon_energy_meV": 88, "huang_rhys_factor": 12.9, "classical_barrier_to_nonradiative_capture_eV": 0.32, "emission_peak_if_radiative_eV": 1.21, "emission_width_at_300_K_eV": 0.77}}, "ground_state": {"method": "r²SCAN+rVV10", "program": "our DFT code", "energy_above_hull_meV_per_atom": 26, "magnetic_order": "none"}, "notes_on_the_results": {"notes": ["Charges from +3 to −1 were calculated, in a supercell of 66 atoms whose images lie 9.7 Å apart. There, at one mean-value k-point, away from Γ, VASP relaxed 88 defect structures with PBEsol, and then, with r²SCAN+rVV10, the best at each charge that the defect held. A relaxation stops, often at its first step in the second functional, once it is predicted to gain under 4 meV more in the first or 8 meV in the second, and that gain is counted. One that runs out of steps may have up to 50 meV left. The size correction (after Kumagai and Oba) uses a static permittivity of 10 to 24 by axis. Each of three sites of O had its own search through the charges. The numbers here are for the site O2, on which the defect costs least in r²SCAN+rVV10, to within 0.05 eV, at a charge of +3.", "Aligned by the mean electrostatic potential, HSE06's valence-band top lies 0.64 eV below r²SCAN+rVV10's, and its conduction-band bottom 0.34 eV above r²SCAN+rVV10's, whose gap is 3.30 eV with the supercell's settings. Unless it is said below, a deep level stays put while those edges move, so its depth changes by that edge's shift.", "With r²SCAN+rVV10, VASP also relaxed the states that are stable or nearly so in a larger supercell, of 132 atoms whose images lie 12.3 Å apart, and corrected them likewise. That changed their energies by +0.10 eV at +3, +0.04 eV at +2, −0.04 eV at +1, 0.00 eV at 0 and 0.00 eV at −1. The results include those changes, while the structures, the relaxation that follows a capture and any other state's energy are the first cell's. Counting from the valence-band top, the first cell alone gave (+3/−1) at 2.20 eV. A still larger cell might move the formation energy by up to as much again, either way.", "The level (+3/−1) takes more than one electron at once (negative U), and there the charge +2 lies 1.04 eV higher, +1 lies 0.32 eV higher and 0 lies 0.23 eV higher.", "At a charge of −1, it has 1 Mo at 1.70 Å, where O had 1 Mo at 1.72 Å. At a charge of +3, it has 2 O at 1.38 to 1.47 Å, where O had 1 Mo at 1.72 Å (of which 1 Mo is now 2.14 Å away), and lies 1.7 Å off the site, and one Mo atom has moved 1.5 Å away from the defect's site.", "At a charge of +1 it or the atoms near it can rearrange, but the best such structure that was found misses being stable by 0.32 eV where it comes nearest: it has 1 O at 1.45 Å and 1 Mo at 1.90 Å, where O had 1 Mo at 1.72 Å, and lies 0.6 Å off the site, and one O atom has moved 0.8 Å towards the defect's site.", "These energies put the crystal 20 meV per atom above its competing phases of other formulas, which is within the functional's error, so it is taken as level with them, which narrows the chemical potentials' range or fixes them.", "At a charge of 0 the defect can capture an electron from the conduction-band bottom, which frees 2.34 eV. The atoms then move, by 2.0 amu^½ Å in mass-weighted distance, and give 1.13 eV to phonons, so the emission peaks at 1.21 eV. Of that relaxation, 0.35 eV is the correction for the cell's size, mostly for the ions' polarisation beyond it. The motion and its forces are only those within the cell. By the forces that set off that motion, the phonons' mean energy is 88 meV, and so the Huang–Rhys factor is 13. That makes the band 0.74 eV wide at half its height in the cold, and 0.77 eV at 300 K. The two states' parabolas cross 0.32 eV up, which is the classical barrier to capture without light. Any error in HSE06's gap passes into these energies. This capture is at the level (0/−1), 1.95 eV above the valence-band top and 2.34 eV below the conduction-band bottom. That isn't among the levels above, since the state at a charge of 0 misses being stable by 0.23 eV where it comes nearest. In that state, with one unpaired electron and 66% of the atoms' spin on one N, it has 1 Mo at 1.83 Å, where O had 1 Mo at 1.72 Å. Stiff modes rule the phonons' mean energy, so the Huang–Rhys factor is a lower bound. The electron is taken from its band's edge, though by this method it first traps itself in this crystal, by 0.34 eV, which would lower the zero-phonon line by as much. In our tests in GaN, this method's emission peaks were 0.15 to 0.9 eV too low.", "The levels on the other sites are only for information, and are from r²SCAN+rVV10's energies in the first supercell, counted from HSE06's valence-band top. On O1 it costs 0.14 eV more in mid-gap, and has (+3/+2) at 1.42 eV; (+2/−1) at 2.13 eV. On O3 it costs 0.29 eV more in mid-gap, and has (+3/+1) at 1.88 eV; (+1/−1) at 2.06 eV.", "These numbers aren't settled, and are only for information. In mid-gap the formation energy came out at 3.94 eV.", "With the Fermi level at the valence-band top, the formation energy is 0.72 eV at a charge of +2. By these runs that charge is never stable.", "N₂ and O₂ are taken as no richer than at 1000 K and 1 bar, and all else is at 0 K. With the Fermi level less than 0.83 eV above the valence-band top its energy is below zero, so it would form until it had pushed the Fermi level back.", "No charge more positive than +3 was calculated, though it may reach one, so a level may be missing, and the formation energy too high. Only the nearest neighbours are listed, so longer bonds may be left out. An element's sites are numbered in the order in which the structure lists them. In such a compound of Mo, HSE06's gap may be too wide as well as too narrow, and the levels' depths err with it. The edges' error also passes into the formation energies of charged states, and of those with a shallow or localised carrier.", "The remaining notes are on the crystal's structure and ground state.", "The crystal's relaxation moved far from the starting structure.", "The crystal lies 26 meV per atom above another structure of this formula, a measured one (COD 1540280) in space group C2/c."]}, "run_times": {"this_property": ["Our DFT code, r²SCAN single point, 2 runs (11 atoms): 8 s (72 k-points) and 14 s (240 k-points) on 4 vCPUs (AMD EPYC).", "Our DFT code, r²SCAN single point with band energies (11 atoms, 72 k-points, bands at 123 k-points): 7 s on 16 vCPUs (AMD EPYC).", "Our DFT code, r²SCAN single point with band energies, 2 runs (11 atoms): 8 s (135 k-points, bands at 4 k-points) and 9 s (72 k-points, bands at 19 k-points) on 4 vCPUs (AMD EPYC).", "Our DFT code, HSE06 single point with band energies (11 atoms, 36 k-points, bands at 5 k-points): 49 s on 16 vCPUs (AMD EPYC).", "Our DFT code, r²SCAN DFPT Γ-point phonons, permittivity and Born charges with their ground state (11 atoms, 72 k-points, further k-points of its own for the field's response): 19 s on 16 vCPUs (AMD EPYC).", "pydefect, finite-size charge corrections, 109 runs: 2 to 4 s each on 4 vCPUs, summing to 4.4 min.", "Its runs, timed or not, include those on the perfect crystal, and any on an element, but not those behind its hull of competing phases."]}}